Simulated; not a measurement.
{"formula": "Ba2SrGe2", "space_group": "Immm", "property": "relaxed structure and formation energy", "method": {"name": "r²SCAN", "program": "dft", "known_error": "On alloys and other crystals with few anions or none in our tests, it missed measured formation enthalpies by 0.05 eV per atom and volumes by 1.5% on average. Its competing phases and elements may have used any of our builds. Put on one zero, their energies agreed within 0.13 meV per atom in nine of ten, but about one magnetic run in fifty ended in another state."}, "notes": ["A learned potential took the relaxation's first steps, and DFT finished it. No distortion of lower symmetry was looked for, except any that an order of spins or orbitals brings, so the crystal may be unstable against one.", "The hull is built from a list of measured and predicted phases of these elements, in the same method. Most of those were relaxed by a learned potential and then loosely by DFT, which in a few left the potential's cell as it was.", "The states at the Fermi level are averaged over about 0.1 eV.", "The formation energy is relative to bcc Ba, fcc Sr (ferromagnetic in r²SCAN, unlike the real metal; the moments lower that metal by about 8 meV per Sr atom) and diamond Ge.", "Our list of phases has no other structure of this formula, so none was compared."], "values": {"formation_energy_eV_per_atom": -0.589, "energy_above_hull_meV_per_atom": 96, "cohesive_energy_eV_per_atom": 3.31, "band_gap_eV": 0.0, "states_at_fermi_level_per_eV_per_atom": 0.11, "unenhanced_sommerfeld_coefficient_mJ_per_K2_per_mol_of_atoms": 0.26, "density_g_per_cm3": 4.76, "volume_Å3_per_atom": 35.44, "magnetic_order": "none", "dimensions_of_bonding": 3, "is_polar": false, "nearest_neighbours_Å": {"Ge–Ge": 2.75, "Sr–Ge": 3.31, "Ba–Ge": 3.45}, "neighbours": {"Ba": "6 Ge (4 at 3.45 and 2 at 3.75 Å), 5 Ba (1 at 3.88 and 4 at 4.47 Å) and 4 Sr (2 at 3.96 and 2 at 4.03 Å)", "Sr": "4 Ge at 3.31 Å and 8 Ba (4 at 3.96 and 4 at 4.03 Å)", "Ge": "1 Ge at 2.75 Å, 2 Sr at 3.31 Å and 6 Ba (4 at 3.45 and 2 at 3.75 Å)"}, "lowest_mixture_of_other_formulas": [{"formula": "BaSrGe", "space_group": "Pnma", "share_of_atoms": 0.6, "formation_energy_eV_per_atom": -0.663, "structure_is_by_analogy": true}, {"formula": "BaGe", "space_group": "Cmcm", "share_of_atoms": 0.4, "formation_energy_eV_per_atom": -0.719, "structure_is_from": "the Materials Project"}], "energy_above_that_mixture_meV_per_atom": 96}, "structure": {"cell": {"a": 5.008, "b": 7.064, "c": 10.017}, "sites": [["Ba", "4i", 0, 0, 0.3062], ["Sr", "2b", 0, 0.5, 0.5], ["Ge", "4g", 0, 0.3055, 0]], "relaxed_in": "r²SCAN", "before_relaxation": {"source": "a calculated one from the Alexandria database", "space_group": "Immm", "cell": {"a": 5.016, "b": 7.079, "c": 10.176}, "sites": [["Ba", "4i", 0, 0, 0.3035], ["Sr", "2b", 0, 0.5, 0.5], ["Ge", "4g", 0, 0.3061, 0]]}}, "notes_on_the_results": {"notes": ["No moments survive from a start with parallel spins.", "It has no gap, as the valence and conduction bands overlap, by at least 0.22 eV."]}, "run_times": {"relaxation_and_ground_state": ["The learned potential PET-MAD, first guess at the structure, which DFT may not use (5 atoms): 12 s on 4 vCPUs (AMD EPYC).", "r²SCAN single point, 3 runs (5 atoms): from 6 s (192 k-points, spin-polarised, light settings) to 16 s (72 k-points, spin-polarised) on 4 vCPUs, summing to 29 s.", "r²SCAN relaxation, 2 runs (5 atoms): 16 s (256 k-points, 6 steps) and 19 s (240 k-points, 5 steps) on 4 vCPUs.", "r²SCAN relaxation (5 atoms, 576 k-points, 5 steps): 11 s on 16 vCPUs (Intel Xeon).", "r²SCAN single point with band energies, 3 runs (5 atoms, 256 k-points): from 5 s (bands at 18 k-points) to 11 s (bands at 17 k-points) on 4 vCPUs, summing to 25 s.", "r²SCAN single point with band energies (5 atoms, 256 k-points, bands at 632 k-points): 14 s on 16 vCPUs (Intel Xeon).", "Together these used 13 vCPU-minutes."]}}